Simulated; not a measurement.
{"material": "amorphous SiO₂/largely crystalline HfO₂ with an oxide layer of 75% V and 25% Dy", "family": "dipole layers between amorphous silica and largely crystalline hafnia", "design": {"dopant": "V", "codopant": "Dy", "share": 25}, "added_cations_1e14_per_cm2": {"Dy": 1.81, "V": 5.44}, "method": "Learned potentials made this structure. NEP89 quenched the two films, and PET-MAD relaxed them, and then, with every mass set to 25 u, melted the middle of the stack at 5000 K, held it at 3200 K for 4.5 ps, cooled it to 1400 K in 9 ps and then to 100 K, and relaxed it. r²SCAN in our DFT code at 500 eV (PAW, Γ point, dipole correction) then relaxed it for up to 12 steps, towards 0.12 eV/Å. Atoms tagged 0 stayed where the potentials put them, and those tagged 2 moved as one body. The undoped stacks' and crystalline oxides' values were calculated beforehand in our DFT code, with the same PAW files. A threshold shift is the vacuum step of a blank, which is the same stack with a layer of HfO₂, less this stack's. The learned potential is poor for open 4f shells, so it melted Y in place of Dy, and only the DFT relaxation tells the two apart. There Dy is trivalent, with its 4f electrons held in the core, so their levels are left out of the gap.", "check_against_measurements": "This method missed its check: for six elements, differences between mean shifts were 0.32 V off, where 0.25 was allowed and predicting no change gives 0.44. That supports a large change's direction, and not its size. The other quantities are unchecked. Measured with Dy alone, in other stacks: about −0.25 V from a 1 nm cap, of which an unknown share reached the interface (Van Elshocht et al., Journal of Vacuum Science and Technology B 27, 209, 2009). No measured shift was compared for V.", "limits": "There is no silicon channel, gate metal or fixed charge, and the layer was put at the interface by hand. The potentials have no explicit long-range electrostatics. PET-MAD's energies favour large dipoles more than r²SCAN's do, so it probably exaggerates differences between layers. The slab's free faces can set its gap. The melt's height is fixed by an assumed volume for each oxide, which the added thickness mostly repeats.", "note": "This is one small glass. Its step scatters from glass to glass by 0.6 to 1.2 V, depending on the layer, so only the mean of many is a prediction. A state's shares are as our DFT code divides it among the atoms, and another division would give other shares.", "caution": "Some of these results are doubtful; see the notes after them.", "zero_of_the_shifts": "The blank only adds HfO₂ to HfO₂, which should shift nothing, yet its vacuum step lies 0.26 ± 0.05 V from that of the stack with no layer, for an unknown cause. So the zero of these shifts is unsure by about that much, and those from the blank were mostly more negative than the measured ones. This layer's mean shift is negative from the blank and positive from the stack with no layer, so the calculation doesn't show which way it moves a threshold.", "threshold_shift_of_all_cells_V": {"mean": -0.246, "standard_error": 0.07, "cells": 124, "mean_from_the_stack_with_no_layer": 0.017}, "r2SCAN": {"vacuum_step_hafnia_less_silica_eV": -0.959, "slab_gap_eV": 2.021, "highest_filled_state_shares": {"Si": 0.0, "O": 0.95, "Hf": 0.05, "V": 0.0, "Dy": 0.0}, "lowest_empty_state_shares": {"Si": 0.01, "O": 0.22, "Hf": 0.01, "V": 0.75, "Dy": 0.01}, "threshold_shift_V": -0.459, "largest_force_left_eV_per_angstrom": 0.064, "dopants": {"Dy": {"effective_coordination_number": 5.61, "oxygen_bond_angstrom": 2.272, "share_of_its_oxygens_on_Si": 0.17, "share_of_its_oxygens_on_Hf": 0.58}, "V": {"effective_coordination_number": 3.86, "oxygen_bond_angstrom": 1.733, "share_of_its_oxygens_on_Si": 0.12, "share_of_its_oxygens_on_Hf": 0.58}}, "Si_O_Si_bridges": 45, "oxygens_on_one_Si": 6, "O_O_bonds": 0}, "structure_from_the_learned_potentials": {"cell_angstrom": [10.5, 10.5, 30.0], "elements": "Si O O Si Si Si Si O O Si Si O Si O O O O O O Si O O Si O O O O Si O Si O Si O O O O O O Si O O O Si O Si O Si Si O Si O Si Si O O Si O O O O O O O Si O Si O O O O O O O O O Hf Hf Hf O O O Hf O Hf O Hf O Hf Hf Hf O O O Hf O O Hf Hf O O Hf Hf O O O Hf O O Hf O O Hf O O O O O Hf Hf O O Hf O O Hf O O Hf Hf O O O O O O O O O O O Hf O O O O O V O V O O O V O V O Dy O Dy O V O V O O O O O O O", "tags": "00011000001101010111011001100101111101110100111110001101111001001010101012121222221222212211211211212121112211121121212211221222211121121121112211111111111111111111111111", "positions_angstrom": [[0.76, 0.581, 6.088], [4.452, 4.374, 8.254], [8.65, 3.185, 6.977], [2.33, 3.626, 11.912], [10.125, 4.753, 10.661], [4.683, 7.5, 6.787], [5.706, 1.906, 6.18], [0.191, 9.733, 6.794], [2.17, 0.05, 5.435], [8.631, 1.666, 6.388], [6.131, 6.949, 10.725], [4.611, 6.694, 10.312], [9.533, 9.768, 7.937], [9.002, 0.452, 16.295], [4.379, 6.017, 6.174], [0.844, 3.831, 11.258], [1.183, 1.844, 7.013], [2.736, 2.082, 12.197], [8.918, 4.652, 11.729], [8.513, 0.511, 12.661], [5.341, 3.475, 5.916], [3.509, 0.515, 15.108], [7.772, 5.327, 12.652], [3.704, 10.429, 7.69], [3.813, 7.754, 8.143], [4.381, 10.451, 11.845], [0.128, 6.296, 10.604], [9.352, 4.511, 7.581], [2.787, 3.875, 6.277], [1.567, 5.579, 14.056], [4.206, 8.718, 5.797], [7.556, 2.833, 14.392], [10.274, 9.91, 9.355], [6.506, 5.751, 11.712], [8.459, 1.937, 13.401], [7.1, 0.242, 11.885], [7.197, 1.58, 5.637], [6.146, 8.384, 11.528], [3.192, 4.382, 9.287], [7.159, 4.192, 13.648], [8.646, 0.603, 7.63], [3.463, 4.139, 10.851], [1.56, 3.396, 7.224], [2.054, 3.38, 8.77], [3.281, 7.118, 9.525], [5.185, 7.258, 18.934], [0.987, 7.354, 11.467], [3.172, 0.873, 11.213], [2.301, 7.842, 10.593], [7.62, 7.162, 7.936], [9.89, 1.242, 5.394], [4.726, 0.668, 8.72], [5.832, 9.961, 11.239], [2.45, 4.437, 13.3], [8.622, 8.436, 7.933], [0.259, 10.108, 10.873], [7.14, 6.926, 9.463], [3.818, 1.439, 9.823], [1.744, 4.042, 17.503], [9.582, 4.357, 9.177], [0.354, 4.46, 6.945], [0.148, 8.708, 11.674], [4.675, 0.869, 5.46], [4.265, 4.461, 6.629], [9.732, 0.615, 11.607], [3.661, 10.243, 6.065], [2.463, 5.81, 9.086], [8.454, 5.859, 7.352], [1.794, 0.103, 10.896], [5.608, 1.663, 7.797], [8.14, 6.618, 13.502], [6.298, 7.531, 7.049], [0.826, 10.166, 15.01], [6.588, 1.674, 24.603], [6.096, 3.698, 18.269], [5.15, 1.673, 23.077], [6.366, 5.72, 18.2], [10.405, 5.168, 23.073], [6.262, 10.422, 22.79], [9.033, 5.167, 24.541], [3.736, 6.928, 22.598], [10.4, 1.672, 23.074], [9.653, 2.428, 18.046], [5.148, 8.674, 23.083], [3.734, 10.426, 22.595], [7.735, 10.421, 24.175], [8.994, 3.413, 22.59], [3.699, 7.006, 20.411], [7.738, 6.92, 24.176], [7.739, 3.418, 24.173], [10.495, 10.205, 19.077], [1.787, 0.486, 17.513], [3.777, 8.678, 24.555], [1.018, 5.378, 19.135], [4.648, 10.332, 19.095], [8.988, 6.923, 22.591], [6.267, 8.969, 19.425], [9.021, 10.221, 20.499], [1.336, 8.673, 24.602], [8.271, 8.465, 15.876], [2.485, 6.923, 24.18], [9.096, 3.558, 20.43], [6.271, 3.421, 22.782], [9.969, 1.569, 20.836], [2.617, 8.752, 19.992], [0.788, 1.585, 19.084], [1.022, 3.42, 22.782], [6.594, 5.169, 24.603], [9.098, 7.077, 17.204], [10.112, 8.614, 21.035], [2.313, 5.67, 20.543], [2.487, 3.42, 24.176], [10.076, 5.367, 20.928], [10.362, 7.204, 18.973], [1.014, 6.922, 22.789], [4.922, 8.793, 21.013], [1.012, 10.424, 22.789], [8.859, 7.021, 20.476], [2.483, 10.424, 24.179], [9.029, 8.672, 24.546], [2.387, 0.881, 20.24], [1.392, 8.732, 18.32], [3.778, 1.673, 24.552], [3.743, 3.419, 22.594], [5.44, 3.312, 20.209], [6.263, 6.923, 22.792], [1.342, 5.17, 24.602], [10.399, 8.673, 23.075], [5.154, 5.17, 23.079], [0.298, 4.889, 14.77], [7.399, 2.549, 20.081], [0.588, 3.489, 19.768], [8.985, 10.423, 22.588], [5.13, 5.2, 20.835], [6.184, 2.017, 14.726], [6.589, 8.672, 24.606], [4.918, 1.469, 20.994], [7.58, 8.657, 20.894], [1.336, 1.676, 24.604], [7.6, 10.492, 19.05], [10.324, 3.664, 16.304], [3.693, 3.152, 19.169], [3.782, 5.171, 24.548], [9.028, 1.667, 24.548], [3.938, 2.729, 16.476], [5.89, 9.75, 14.461], [5.322, 0.566, 15.292], [9.953, 5.248, 17.444], [3.794, 0.01, 20.531], [8.877, 9.88, 13.794], [8.391, 3.108, 15.772], [2.445, 6.293, 15.25], [3.522, 3.807, 17.58], [7.338, 6.106, 16.536], [1.907, 0.729, 15.784], [1.157, 2.22, 15.562], [6.722, 7.61, 14.724], [2.8, 8.637, 16.782], [7.506, 1.846, 17.771], [7.757, 7.579, 18.638], [3.364, 7.032, 16.534], [0.002, 8.499, 16.707], [9.532, 9.689, 15.466], [1.289, 6.728, 12.932], [5.907, 0.419, 16.829], [7.883, 5.238, 19.692], [4.848, 7.394, 15.873], [2.317, 6.779, 18.206], [5.7, 10.187, 9.612], [4.323, 5.401, 17.329]]}, "structure_after_r2SCAN": {"cell_angstrom": [10.5, 10.5, 30.0], "elements": "Si O O Si Si Si Si O O Si Si O Si O O O O O O Si O O Si O O O O Si O Si O Si O O O O O O Si O O O Si O Si O Si Si O Si O Si Si O O Si O O O O O O O Si O Si O O O O O O O O O Hf Hf Hf O O O Hf O Hf O Hf O Hf Hf Hf O O O Hf O O Hf Hf O O Hf Hf O O O Hf O O Hf O O Hf O O O O O Hf Hf O O Hf O O Hf O O Hf Hf O O O O O O O O O O O Hf O O O O O V O V O O O V O V O Dy O Dy O V O V O O O O O O O", "tags": "00011000001101010111011001100101111101110100111110001101111001001010101012121222221222212211211211212121112211121121212211221222211121121121112211111111111111111111111111", "positions_angstrom": [[0.76, 0.581, 6.088], [4.452, 4.374, 8.254], [8.65, 3.185, 6.977], [2.344, 3.678, 11.906], [10.123, 4.8, 10.642], [4.683, 7.5, 6.787], [5.706, 1.906, 6.18], [0.191, 9.733, 6.794], [2.17, 0.05, 5.435], [8.631, 1.666, 6.388], [6.112, 7.017, 10.721], [4.576, 6.781, 10.356], [9.533, 9.768, 7.937], [8.963, 0.552, 16.157], [4.379, 6.017, 6.174], [0.863, 3.921, 11.252], [1.183, 1.844, 7.013], [2.721, 2.125, 12.177], [8.908, 4.694, 11.691], [8.51, 0.627, 12.549], [5.341, 3.475, 5.916], [3.47, 0.639, 14.945], [7.79, 5.415, 12.605], [3.704, 10.429, 7.69], [3.813, 7.754, 8.143], [4.388, 10.504, 11.839], [0.073, 6.358, 10.533], [9.352, 4.511, 7.581], [2.787, 3.875, 6.277], [1.536, 5.644, 13.958], [4.206, 8.718, 5.797], [7.512, 2.919, 14.265], [10.298, 9.928, 9.331], [6.496, 5.827, 11.702], [8.445, 2.06, 13.27], [7.105, 0.342, 11.771], [7.197, 1.58, 5.637], [6.158, 8.442, 11.548], [3.192, 4.385, 9.282], [7.134, 4.312, 13.594], [8.646, 0.603, 7.63], [3.484, 4.161, 10.843], [1.56, 3.396, 7.224], [2.054, 3.38, 8.77], [3.259, 7.142, 9.516], [5.122, 7.436, 18.728], [0.939, 7.418, 11.387], [3.174, 0.915, 11.203], [2.238, 7.908, 10.502], [7.62, 7.162, 7.936], [9.89, 1.242, 5.394], [4.726, 0.668, 8.72], [5.831, 10.013, 11.223], [2.477, 4.497, 13.287], [8.622, 8.436, 7.933], [0.266, 10.163, 10.844], [7.113, 6.96, 9.457], [3.827, 1.464, 9.81], [1.7, 4.149, 17.33], [9.582, 4.357, 9.177], [0.354, 4.46, 6.945], [0.107, 8.767, 11.643], [4.675, 0.869, 5.46], [4.265, 4.461, 6.629], [9.752, 0.719, 11.52], [3.661, 10.243, 6.065], [2.466, 5.814, 9.094], [8.454, 5.859, 7.352], [1.808, 0.128, 10.885], [5.608, 1.663, 7.797], [8.204, 6.711, 13.417], [6.298, 7.531, 7.049], [0.783, 10.294, 14.841], [6.538, 1.853, 24.411], [6.05, 3.841, 18.087], [5.1, 1.852, 22.885], [6.295, 5.866, 18.027], [10.355, 5.347, 22.881], [6.212, 10.6, 22.598], [8.983, 5.346, 24.349], [3.686, 7.107, 22.406], [10.35, 1.851, 22.882], [9.634, 2.551, 17.853], [5.097, 8.853, 22.891], [3.684, 10.605, 22.403], [7.685, 10.6, 23.983], [8.944, 3.591, 22.398], [3.647, 7.174, 20.216], [7.688, 7.099, 23.984], [7.688, 3.596, 23.981], [10.46, 10.372, 18.895], [1.742, 0.632, 17.332], [3.727, 8.857, 24.363], [0.973, 5.533, 18.959], [4.595, 10.481, 18.891], [8.938, 7.101, 22.399], [6.239, 9.131, 19.227], [8.98, 10.395, 20.312], [1.286, 8.852, 24.41], [8.218, 8.574, 15.711], [2.435, 7.101, 23.988], [9.048, 3.728, 20.252], [6.221, 3.6, 22.59], [9.936, 1.738, 20.647], [2.564, 8.91, 19.808], [0.769, 1.75, 18.918], [0.972, 3.599, 22.59], [6.544, 5.347, 24.411], [9.044, 7.2, 17.032], [10.064, 8.784, 20.837], [2.278, 5.818, 20.351], [2.437, 3.599, 23.984], [10.032, 5.543, 20.743], [10.312, 7.356, 18.79], [0.964, 7.101, 22.597], [4.881, 8.973, 20.812], [0.962, 10.602, 22.597], [8.811, 7.193, 20.294], [2.433, 10.602, 23.987], [8.979, 8.851, 24.354], [2.359, 1.043, 20.044], [1.339, 8.896, 18.157], [3.728, 1.852, 24.36], [3.693, 3.598, 22.402], [5.395, 3.473, 20.024], [6.213, 7.102, 22.6], [1.291, 5.349, 24.41], [10.349, 8.852, 22.883], [5.104, 5.349, 22.886], [0.226, 4.97, 14.598], [7.365, 2.709, 19.897], [0.525, 3.658, 19.583], [8.934, 10.602, 22.396], [5.088, 5.372, 20.627], [6.132, 2.095, 14.521], [6.539, 8.85, 24.413], [4.89, 1.629, 20.796], [7.531, 8.826, 20.707], [1.286, 1.855, 24.412], [7.559, 10.656, 18.868], [10.271, 3.763, 16.151], [3.652, 3.296, 18.99], [3.732, 5.35, 24.355], [8.978, 1.846, 24.356], [3.899, 2.851, 16.295], [5.859, 9.843, 14.336], [5.274, 0.672, 15.136], [9.92, 5.384, 17.251], [3.77, 0.173, 20.337], [8.842, 9.982, 13.66], [8.325, 3.182, 15.654], [2.349, 6.397, 15.169], [3.478, 3.936, 17.392], [7.271, 6.24, 16.369], [1.862, 0.867, 15.608], [1.116, 2.356, 15.369], [6.686, 7.709, 14.548], [2.748, 8.795, 16.606], [7.464, 2.004, 17.612], [7.702, 7.732, 18.453], [3.309, 7.188, 16.386], [-0.042, 8.623, 16.536], [9.505, 9.797, 15.329], [1.308, 6.769, 12.815], [5.872, 0.576, 16.672], [7.841, 5.402, 19.5], [4.784, 7.496, 15.677], [2.272, 6.938, 18.03], [5.675, 10.162, 9.592], [4.271, 5.533, 17.174]]}, "notes_on_the_results": {"known_limit": "Where our DFT code holds a lanthanide's 4f shell in the core, it uses pslibrary's PAW files with an added f projector. That projector was set by agreement with VASP, so a repeat in VASP isn't wholly independent. "}, "run_times": ["melt and quench of 2 cells with the learned potential PET-MAD, 64 runs (170 atoms): 2,067 to 5,485 s each on 4 vCPUs (AMD EPYC, Intel Xeon).", "r²SCAN relaxation in our DFT code, 127 runs (170 atoms): 118 to 1,572 s each on 16 vCPUs (AMD EPYC, Intel Xeon).", "HSE06 single point in our DFT code, 4 runs (170 atoms): 917 to 1,765 s each on 16 vCPUs (AMD EPYC, Intel Xeon)."]}